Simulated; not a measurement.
{"formula": "Nb2V2Mo3", "space_group": "C2/m", "property": "relaxed structure and formation energy", "method": {"name": "r²SCAN", "program": "dft", "known_error": "On alloys and other crystals with few anions or none in our tests, it missed measured formation enthalpies by 0.05 eV per atom and volumes by 1.5% on average. Its competing phases and elements may have used any of our builds. Put on one zero, their energies agreed within 0.13 meV per atom in nine of ten, but about one magnetic run in fifty ended in another state."}, "notes": ["A learned potential took the relaxation's first steps, and DFT finished it. No distortion of lower symmetry was looked for, except any that an order of spins or orbitals brings, so the crystal may be unstable against one.", "The hull is built from a list of measured and predicted phases of these elements, in the same method. Most of those were relaxed by a learned potential and then loosely by DFT, which in a few left the potential's cell as it was.", "In our tests the cohesive energies of 22 transition metals missed by 0.4 eV per atom on average, and a compound carries its elements' errors in proportion.", "The states at the Fermi level are averaged over about 0.1 eV.", "A label such as Mo1 counts that element's sites, in the structure's order.", "The formation energy is relative to bcc Nb, bcc V and bcc Mo.", "Our list of phases has no other structure of this formula, so none was compared."], "values": {"formation_energy_eV_per_atom": -0.069, "energy_above_hull_meV_per_atom": 54, "cohesive_energy_eV_per_atom": 5.65, "band_gap_eV": 0.0, "states_at_fermi_level_per_eV_per_atom": 0.73, "unenhanced_sommerfeld_coefficient_mJ_per_K2_per_mol_of_atoms": 1.73, "density_g_per_cm3": 8.78, "volume_Å3_per_atom": 15.56, "magnetic_order": "none", "dimensions_of_bonding": 3, "is_polar": false, "nearest_neighbours_Å": {"V–V": 2.53, "Mo–Mo": 2.64, "Nb–Mo": 2.68}, "neighbours": {"Nb": "6 Mo at 2.68 to 3.29 Å, 2 V at 2.78 and 3.15 Å and 6 Nb (4 at 2.78 and 2 at 3.18 Å)", "V": "4 V (1 at 2.53, 2 at 2.78 and 1 at 2.99 Å), 8 Mo (4 at 2.64 to 2.69 and 4 at 3.10 to 3.15 Å) and 2 Nb at 2.78 and 3.15 Å", "Mo1": "6 Mo (2 at 2.64, 2 at 2.78 and 2 at 3.08 Å) and 8 V (4 at 2.64 and 4 at 3.10 Å)", "Mo2": "4 Mo (1 at 2.64, 2 at 2.78 and 1 at 3.08 Å), 6 Nb at 2.68 to 3.29 Å and 4 V (2 at 2.69 and 2 at 3.15 Å)"}, "lowest_mixture_of_other_formulas": [{"formula": "NbMo", "space_group": "Pm-3m", "share_of_atoms": 0.429, "formation_energy_eV_per_atom": -0.13, "structure_is_from": "OQMD"}, {"formula": "VMo", "space_group": "Pm-3m", "share_of_atoms": 0.357, "formation_energy_eV_per_atom": -0.13, "structure_is_from": "OQMD"}, {"formula": "Nb2V3Mo", "space_group": "R-3m", "share_of_atoms": 0.214, "formation_energy_eV_per_atom": -0.1, "structure_is_from": "Alexandria"}], "energy_above_that_mixture_meV_per_atom": 54}, "structure": {"cell": {"a": 18.007, "b": 4.361, "c": 2.785, "beta": 95.2}, "sites": [["Nb", "4i", 0.29, 0, 0.8512], ["V", "4i", 0.4345, 0, 0.2939], ["Mo", "2a", 0, 0, 0], ["Mo", "4i", 0.1376, 0, 0.4201]], "relaxed_in": "r²SCAN", "before_relaxation": {"source": "a calculated one from the Alexandria database", "space_group": "C2/m", "cell": {"a": 18.14, "b": 4.394, "c": 2.794, "beta": 95.54}, "sites": [["Nb", "4i", 0.2899, 0, 0.8517], ["V", "4i", 0.4342, 0, 0.2935], ["Mo", "2a", 0, 0, 0], ["Mo", "4i", 0.1376, 0, 0.4214]]}}, "notes_on_the_results": {"notes": ["No lower state came from starting with parallel or opposed spins."]}, "run_times": {"relaxation_and_ground_state": ["The learned potential PET-OMat, first guess at the structure, which DFT may not use (7 atoms): 9 s on 4 vCPUs (AMD EPYC).", "r²SCAN single point, 9 runs (7 atoms): from 9 s (288 k-points, light settings) to 25 s (288 k-points, spin-polarised, light settings) on 4 vCPUs (AMD EPYC), summing to 2.3 min.", "r²SCAN single point, 4 runs (14 atoms, spin-polarised, light settings): from 12 s to 25 s (both of those: 160 k-points) on 16 vCPUs (AMD EPYC), summing to 77 s.", "r²SCAN relaxation (7 atoms, 336 k-points, 8 steps): 12 s on 16 vCPUs (AMD EPYC).", "r²SCAN single point with band energies (7 atoms, 405 k-points, bands at 538 k-points): 12 s on 16 vCPUs (AMD EPYC).", "Together these used 37 vCPU-minutes."]}}